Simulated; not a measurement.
{"film": "amorphous In–Ti oxide (In:Ti = 5:1)", "defect": "a proton", "series": "Protons in whole cells of amorphous oxides, from film to film", "method": "Plane-wave PAW DFT in our DFT code, at the one k-point (¼, ¼, ¼) and at the film's own fixed lattice. r²SCAN found the structures, with the middle of a smooth cutoff at 330 eV in the searches and then at 540 eV. HSE06, DD-PBE0 and HISS are single points at those structures, at 510 eV. DD-PBE0 has 1/ε∞ = 0.24 of exact exchange, by the film's calculated ε∞, and HISS is a double range-separated hybrid. An even number of electrons was relaxed without spin, and then tested for a lower magnetic state in r²SCAN, but in the hybrids' single points only where Ti has about a fifth or more of r²SCAN's highest filled level. \"HSE06, relaxed\" has each structure converged again in HSE06. The search alone was at the k-point (½, ½, ½). A site is named by the metals about its O in the perfect film. The proton was relaxed from three starts on every O, and from more on the lower ones, with no anneal of the film. The hydride was relaxed in holes throughout the cell, and again about the lowest. No search was made for single electrons on one or two Ti ions, which r²SCAN may not hold. A minimum or a hop wasn't kept if its atoms that move over 0.5 Å are 20 or more, and form a chain across the cell, and so join their own images. A glass can relax for good when it's disturbed. So at low or limiting minima the defect was undone and the film relaxed, and any gain of over 0.05 eV was added back there, and at each minimum that is nearer to that film than to the first. That test can miss a gain, so a low site may still owe some of its depth to one. It can also find a gain that a form hadn't taken, which puts that form too high. At −1, H was also searched throughout the cell as a hydroxyl beside two electrons that metals trap, mostly by drawing two metals together as the O between them made way, or by making room for a lone pair on any Sn, Sb or Ge. That search was at (¼, ¼, ¼), and passed over any form whose undoing left the glass itself lower. Each such form has its own correction for images. It had no hops, so how fast it arises is unknown. Hops between those minima were then tried in rounds, the likeliest to carry the flow first, by nudged elastic bands or from guessed saddles, and each saddle was converged and relaxed down both sides. It gets the lesser of their gains, and lies no lower than either. A converged elastic band also joins its own ends, at its top, and a low one that failed to was run longer, with twice the images. A band can step over a narrow saddle or a gain, or pass through a minimum or a hop that spans the cell, and so may join its ends too low. The search paired only minima whose O lie within 3.5 Å in the perfect film, and tried at most two hops between two O. But the film can shift two O together, so a last stage also allowed pairs whose O lie further apart, and any hop that was guessed to be low. It tried those that were likely to lower the way across, in up to six rounds. The long-range barrier is the top of the lowest way that was found from a site to its own periodic image, over the cell's lowest site, without the zero-point energy. The diffusivity D is that of one defect in equilibrium on the whole periodic network, as the mean of three axes. The search aims at the lowest way in any direction, so D is often that of one channel, which repeats from cell to cell. Rates are from harmonic transition-state theory with quantum modes and no thermal expansion, times Skodje and Truhlar's tunnelling factor for a parabolic barrier. A prefactor is one saddle's rate divided by exp(−barrier/kT), so it includes the zero-point energy, which the barrier leaves out. Every method's rate has r²SCAN's prefactor, in which any other mode within 15 cm⁻¹ of zero counts as 15. The modes are the whole cell's, at the search's settings. A site's share of the time includes its vibrations' free energy, and a rate from the lowest site counts only for that site's share. Only the sites and saddles that matter most were converged at 540 eV, and have their own hybrids and modes. The rest keep the search's energies, moved as those moved on average, though a hybrid can reorder them by a few tenths of an eV. A step's free energy is never taken as lower than that of either end. Where unconverged minima more than halved D in that way, the weightiest were converged too. A missed hop would make D too low, and a missed deeper site too high. A real film also has rarer and deeper sites than one cell, and other defects that trap, so fewer defects should move more slowly there. A formation energy has the Fermi level at the same method's conduction edge, with the atoms at rest, counts O from ½O₂ and H from ½H₂, and has Kumagai and Oba's correction for a charge's images, as the mean over the cell's converged structures at that charge. The level is the Fermi level at which the lowest forms that were found at the two charges tie, wherever they lie in the cell. It's counted from that edge, so one in the gap is negative. D at the edge is for the Fermi level at the conduction edge, if the proton freely becomes the cell's lowest hydride or, where that was searched, its lowest hydroxyl beside two trapped electrons, which are assumed not to move. It counts H's own three modes in each. A hydride can in fact hop, which may raise it by several decades where the (+1/−1) level is in the gap, while a lower form at −1 would lower it. A metal counts as bonded to O and to H within 2.65 and 2.45 Å for In and 2.55 and 2.3 Å for Ti. A bond to O is broken or made if it passes that by 0.15 Å on both sides.", "film's_making": "The film is modelled by 6 cubic and periodic cells of 155 atoms, with no surface and no hydrogen of their own. They're fully oxidised (In at +3, Ti at +4), so no cation dopes them, and they have no carriers. A learned potential cooled each from a melt, at 30 K/ps from 1,900 to 700 K, at no pressure. Its cations began mixed at random, and cells so small can't show whether they would separate. 1 more of this film's cells was dropped for beginning to crystallise. r²SCAN relaxed the cells to zero pressure, though a cube keeps a shear stress, mostly of 1 to 2 GPa, and aged them: it put a vacancy (neutral, and +2) or a proton at each O, or a hydride beside each metal atom, relaxed, undid that and relaxed again, and kept forms that were over 0.04 eV lower with no O–O or metal–metal bond. A wider search can still find lower ones. A sputtered or ALD film isn't made so, and its structure may differ.", "known_errors": "The following tests are of the same methods in amorphous In–Ga–Zn oxides, and not in this film. In six cells of different compositions, r²SCAN's search went on with more starts at every O and about 70% more hops, but within its limits on which minima it pairs. That moved the barrier by at most 0.04 eV (3%), and D at 300 °C by at most 0.4 of a decade. An anneal by a learned potential, of 32 ps at up to 900 K, then led to a deeper site in two, by 0.12 and 0.18 eV (9 and 15% of the barrier, and about a decade in D), or in all six, by up to 0.5, if changes that span the cell count. In 14 cells the lowest site and the two weightiest saddles were converged again in a cell eight times as large, in r²SCAN at the lower cutoff and with no new search. The heights of 27 saddles moved by 0.12 eV (root mean square; 9% of the mean barrier), and by up to 0.3, while 1 didn't converge. None of those cells was of lowered density. Some of a site's depth in a hybrid may be a gain of the film's that r²SCAN lacks. The remaining tests were of single hops in such films. At the full cutoff and with opposite finite differences, 12 hops' r²SCAN prefactors moved by 0.08 of a decade (root mean square; 20%), but the harmonic approximation itself wasn't tested. At the same structures, 31 r²SCAN barriers differed in VASP by 0.05 eV (root mean square; 6%). Against the RPA at the same structures, 36 barriers of defects with H were on average 12% lower in r²SCAN, and 7 to 8% in HSE06 and DD-PBE0, while HISS's scattered by 12%. For 24 of bare vacancies, the root mean square difference was 5% in HSE06 and DD-PBE0, 10% in r²SCAN and 14% in HISS.", "lab_check": "Nothing that this method gives for defects in this film has been checked against measurements. Against six measured amorphous oxides with Sn or Mg, HSE06's gaps were on average 31% too narrow, and HISS's and DD-PBE0's 12 and 15% off (root mean squares). What follows is of the same method in oxides of In, Ga and Zn alone. For H⁺ in crystalline In₂O₃, HSE06's diffusivity at 450 °C was 6 times the measured one, within our bar of 30 times, but its activation energy was 44% (0.21 eV) too high, which misses our bar of 25%. In amorphous InGaZnO₄, HSE06's diffusivity (a geometric mean of eight cells) was off from four measured ones by a factor of 12 (from the logarithms' root mean square), within the bar of 30, being about 12 times too low at 100 °C and 19 times too high at 400. Its activation energy was 54% (0.44 eV) over the slope through those four, which misses the bar of 25%, and the other methods' were 46 to 68% over. The search was widened after the first comparison, in which HSE06 had a factor of 14 and 61%. The four are from one study, by way of a later paper's figure, of films rich in H whose ratio we took to be 1:1:1, and don't lie on one line: deuterium's slope up to 200 °C is 0.89 eV, and H's from 300 °C is 1.29. In crystalline ZnO, where we set no bar as measured slopes disagree, HSE06's diffusivity at 300 °C was about 85 times two measured ones, which traps may lower. Models of films' anneals and transistors' drift that were built on like calculations have missed their tests against measurements.", "cell": {"name": "cell 6", "atoms": "In50 Ti10 O95", "side_Å": 12.68, "film's_density_g/cm³": 6.37, "defects_per_cm³": "5e+20"}, "search": "426 relaxations and 424 tried hops (19 of them in the last stage) gave 343 minima and 328 saddles that were kept. Of those, 5 sites and 18 tops were converged at 540 eV and kept, which in r²SCAN at 300 °C have 98% of the defect's time and 47% of the resistance. The main ones are given.", "lowest_sites": [{"site": "O 67 (In3)", "hydrogen": [{"nearest_O_Å": 0.996, "next_O_Å": 1.63, "between_those_O_Å": 2.61, "nearest_O's_metals": "In at 2.13 Å (5 O), In at 2.19 Å (6 O), In at 2.25 Å (6 O)", "Bader_charge_e": 0.64}], "film's_change": {"furthest_move": "In by 0.23 Å"}, "over_the_lowest_eV": {"r²SCAN": 0.0, "HSE06": 0.0, "DD-PBE0": 0.0, "HISS": 0.0, "HSE06, relaxed": 0.0}, "share_of_the_defect's_time_in_r²SCAN": {"100 °C": "10%", "400 °C": "4%"}}, {"site": "O 67 (In3)", "hydrogen": [{"nearest_O_Å": 0.995, "next_O_Å": 1.65, "between_those_O_Å": 2.62, "nearest_O's_metals": "In at 2.14 Å (5 O), In at 2.19 Å (6 O), In at 2.25 Å (6 O)", "Bader_charge_e": 0.64}], "film's_change": {"furthest_move": "In by 0.44 Å", "bonds_made": "1 In–O"}, "over_the_lowest_eV": {"r²SCAN": 0.0, "HSE06": 0.07, "DD-PBE0": 0.06, "HISS": 0.15, "HSE06, relaxed": 0.09}, "share_of_the_defect's_time_in_r²SCAN": {"100 °C": "33%", "400 °C": "12%"}}, {"site": "O 154 (In2Ti)", "hydrogen": [{"nearest_O_Å": 0.986, "next_O_Å": 1.68, "between_those_O_Å": 2.64, "nearest_O's_metals": "In at 2.09 Å (5 O), In at 2.13 Å (6 O)", "Bader_charge_e": 0.62}], "film's_change": {"furthest_move": "Ti by 1.57 Å", "move_over_0.5_Å": "1 Ti and 2 O", "bonds_broken": "1 Ti–O", "bonds_made": "2 In–O and 2 Ti–O"}, "over_the_lowest_eV": {"r²SCAN": 0.1, "HSE06": 0.26, "DD-PBE0": 0.25, "HISS": 0.38, "HSE06, relaxed": 0.27}, "share_of_the_defect's_time_in_r²SCAN": {"100 °C": "27%", "400 °C": "30%"}}, {"site": "O 154 (In2Ti)", "hydrogen": [{"nearest_O_Å": 0.993, "next_O_Å": 1.6, "between_those_O_Å": 2.58, "nearest_O's_metals": "In at 2.09 Å (5 O), In at 2.13 Å (6 O)", "Bader_charge_e": 0.63}], "film's_change": {"furthest_move": "Ti by 1.55 Å", "move_over_0.5_Å": "1 Ti, 4 O and 2 In", "bonds_broken": "2 In–O and 1 Ti–O", "bonds_made": "4 In–O and 3 Ti–O"}, "over_the_lowest_eV": {"r²SCAN": 0.14, "HSE06": 0.33, "DD-PBE0": 0.32, "HISS": 0.47, "HSE06, relaxed": 0.34}, "share_of_the_defect's_time_in_r²SCAN": {"100 °C": "21%", "400 °C": "35%"}}], "lowest_way_across_in_r²SCAN": {"steps": 26, "sites": "O 82 (In3), O 102 (In3), O 95 (In4), O 110 (In3), O 72 (In2Ti), O 139 (In2Ti), O 141 (In2Ti), O 110 (In3), O 132 (In3Ti), O 113 (InTi), O 105 (In2Ti), O 152 (In4), O 94 (In2Ti2), O 147 (In3Ti), O 82 (In3)"}, "limiting_steps": [{"step": "the proton moves to another O", "top": "a saddle", "sites": ["In2Ti", "In3Ti"], "H_moves_Å": 1.88, "film's_change": {"furthest_move": "O by 0.57 Å", "move_over_0.5_Å": "1 O", "bonds_broken": "1 Ti–O"}, "hydrogen": [{"nearest_O_Å": 1.184, "next_O_Å": 1.3, "between_those_O_Å": 2.42, "nearest_O's_metals": "Ti at 2.09 Å (5 O), In at 2.29 Å (6 O), In at 2.31 Å (5 O)", "Bader_charge_e": 0.59}], "atoms_within_3.5_Å_of_the_moving_H_xyz": "H 0.00 0.00 0.00; O -0.20 -1.13 0.30; O 0.71 1.09 -0.07; In 2.02 -0.53 0.50; O -0.86 0.74 2.24; Ti -1.80 -0.75 1.59; In -0.67 2.43 1.02; O -1.55 2.13 -1.01; O -2.85 -0.26 0.30; In 0.47 -0.97 -2.70; O 2.48 -0.93 -1.64; In 0.61 2.52 -1.77; O -1.62 -0.87 -2.72; In -2.78 0.45 -1.69; In -0.08 -3.33 -0.31; O 1.99 -1.40 2.35; O 0.47 1.05 -3.18", "imaginary_wavenumber_cm⁻¹": 1051, "over_the_lowest_site_eV": {"r²SCAN": 1.5, "HSE06": 1.55, "DD-PBE0": 1.55, "HISS": 1.68, "HSE06, relaxed": 1.53}, "prefactor_from_r²SCAN's_lowest_site_THz": {"100 °C": 5900.0, "200 °C": 2200.0, "300 °C": 1300.0, "400 °C": 880.0}, "share_of_the_network's_resistance_in_r²SCAN": {"100 °C": "17%", "400 °C": "7%"}}, {"step": "the proton moves to another O", "top": "a saddle", "sites": ["In3", "In4"], "H_moves_Å": 1.29, "film's_change": {"furthest_move": "O by 0.56 Å", "move_over_0.5_Å": "1 O and 1 In", "bonds_broken": "1 In–O", "bonds_made": "1 In–O"}, "hydrogen": [{"nearest_O_Å": 1.182, "next_O_Å": 1.3, "between_those_O_Å": 2.43, "nearest_O's_metals": "In at 2.22 Å (6 O), In at 2.27 Å (6 O), In at 2.34 Å (6 O), In at 2.36 Å (6 O)", "Bader_charge_e": 0.6}], "atoms_within_3.5_Å_of_the_moving_H_xyz": "H 0.00 0.00 0.00; O -0.39 -0.99 0.51; O 0.12 0.88 -0.96; In -1.31 -0.79 -1.50; O 1.55 0.66 1.66; In 1.77 -1.45 1.04; O 2.07 -1.10 -1.06; O -1.13 1.70 1.60; O -2.53 0.68 -0.49; In -1.09 2.46 -0.34; In 2.21 0.98 -1.33; In -2.36 -0.19 1.48; Ti 0.04 1.16 2.80; O -0.60 -2.88 -1.55; O -0.84 -0.50 3.19; In -0.91 -3.29 0.53", "over_the_lowest_site_eV": {"r²SCAN": 1.47, "HSE06": 1.56, "DD-PBE0": 1.56, "HISS": 1.73, "HSE06, relaxed": 1.5}, "share_of_the_network's_resistance_in_r²SCAN": {"100 °C": "9%", "400 °C": "3%"}}, {"step": "the film rearranges about the defect", "top": "a saddle", "sites": ["In4"], "H_moves_Å": 0.05, "film's_change": {"furthest_move": "O by 1.18 Å", "move_over_0.5_Å": "3 O and 1 In", "bonds_broken": "3 In–O", "bonds_made": "3 In–O"}, "hydrogen": [{"nearest_O_Å": 1.053, "next_O_Å": 1.48, "between_those_O_Å": 2.52, "nearest_O's_metals": "In at 2.18 Å (5 O), In at 2.21 Å (6 O), In at 2.42 Å (6 O)", "Bader_charge_e": 0.61}], "atoms_within_3.5_Å_of_the_moving_H_xyz": "H 0.00 0.00 0.00; O -0.20 -0.89 0.52; O 0.57 1.11 -0.78; In 0.58 -1.98 -1.24; In -1.32 2.16 -0.12; O -2.39 0.43 -0.74; O 0.47 1.81 1.78; In 1.09 -0.23 2.45; In -2.34 -1.33 0.44; In 2.75 0.78 -0.55; O 0.17 -0.73 -2.86; O 2.58 -1.43 -0.73; In 0.12 1.42 -2.85; O 2.90 0.48 1.64", "imaginary_wavenumber_cm⁻¹": 75, "over_the_lowest_site_eV": {"r²SCAN": 1.46, "HSE06": 1.35, "DD-PBE0": 1.36, "HISS": 1.28, "HSE06, relaxed": 1.34}, "prefactor_from_r²SCAN's_lowest_site_THz": {"100 °C": 380.0, "200 °C": 350.0, "300 °C": 330.0, "400 °C": 310.0}, "share_of_the_network's_resistance_in_r²SCAN": {"100 °C": "7%", "400 °C": "3%"}}, {"step": "the proton moves to another O", "top": "a saddle", "sites": ["In2Ti", "In3Ti"], "H_moves_Å": 1.4, "film's_change": {"furthest_move": "O by 0.33 Å", "bonds_broken": "1 In–O", "bonds_made": "1 In–O"}, "hydrogen": [{"nearest_O_Å": 1.142, "next_O_Å": 1.29, "between_those_O_Å": 2.37, "nearest_O's_metals": "Ti at 1.84 Å (5 O), In at 2.21 Å (5 O)", "Bader_charge_e": 0.61}], "atoms_within_3.5_Å_of_the_moving_H_xyz": "H 0.00 0.00 0.00; O 0.95 0.46 -0.43; O -0.71 -0.49 0.96; Ti 1.57 0.30 1.29; In -2.06 0.93 -1.27; O -1.54 2.28 0.33; O -1.63 -0.86 -2.16; In -0.16 -2.44 1.50; O 1.76 -1.46 1.81; O 0.50 -2.93 -0.64; O 0.98 1.56 2.45; In -2.38 0.40 1.91; In 1.39 1.69 -2.23; O -0.71 2.11 -2.43; O 1.54 -0.25 -2.92; In 1.96 -2.02 -1.97", "imaginary_wavenumber_cm⁻¹": 785, "over_the_lowest_site_eV": {"r²SCAN": 1.35, "HSE06": 1.37, "DD-PBE0": 1.37, "HISS": 1.49, "HSE06, relaxed": 1.38}, "prefactor_from_r²SCAN's_lowest_site_THz": {"100 °C": 940.0, "200 °C": 430.0, "300 °C": 270.0, "400 °C": 190.0}, "share_of_the_network's_resistance_in_r²SCAN": {"100 °C": "1%", "400 °C": "0%"}, "sets_the_barrier_in": ["HISS"]}, {"step": "the proton moves to another O", "top": "a saddle", "sites": ["In3Ti", "In3"], "H_moves_Å": 1.48, "film's_change": {"furthest_move": "O by 1.03 Å", "move_over_0.5_Å": "1 O and 1 In", "bonds_broken": "1 In–O", "bonds_made": "1 In–O and 1 Ti–O"}, "hydrogen": [{"nearest_O_Å": 1.237, "next_O_Å": 1.3, "between_those_O_Å": 2.54, "nearest_O's_metals": "In at 2.19 Å (5 O), In at 2.26 Å (5 O), In at 2.28 Å (6 O)", "Bader_charge_e": 0.61}], "atoms_within_3.5_Å_of_the_moving_H_xyz": "H 0.00 0.00 0.00; O 0.74 0.21 -0.96; O -0.88 -0.20 0.94; In -0.64 0.90 -2.51; O 0.80 2.47 1.03; In 2.17 -1.53 -1.19; In -0.16 1.31 2.59; In -2.86 -0.59 -0.12; In -0.47 -2.01 2.12; In 1.86 2.20 -0.83; O -2.51 0.90 -1.59; O 0.89 -0.51 2.96; O 2.77 -1.56 0.79; O -2.13 -2.49 -0.44; O -0.30 2.91 -1.58", "imaginary_wavenumber_cm⁻¹": 1250, "over_the_lowest_site_eV": {"r²SCAN": 1.41, "HSE06": 1.49, "DD-PBE0": 1.49, "HISS": 1.72, "HSE06, relaxed": 1.49}, "prefactor_from_r²SCAN's_lowest_site_THz": {"100 °C": 12000.0, "200 °C": 3100.0, "300 °C": 1500.0, "400 °C": 950.0}, "share_of_the_network's_resistance_in_r²SCAN": {"100 °C": "0%", "400 °C": "0%"}, "sets_the_barrier_in": ["r²SCAN"]}, {"step": "the proton turns on its O", "top": "a saddle", "sites": ["In4"], "H_moves_Å": 1.09, "film's_change": {"furthest_move": "O by 0.75 Å", "move_over_0.5_Å": "1 O", "bonds_made": "1 In–O"}, "hydrogen": [{"nearest_O_Å": 0.962, "next_O_Å": 1.92, "between_those_O_Å": 2.72, "nearest_O's_metals": "In at 2.10 Å (5 O), In at 2.17 Å (6 O)", "Bader_charge_e": 0.55}], "atoms_within_3.5_Å_of_the_moving_H_xyz": "H 0.00 0.00 0.00; O 0.18 0.36 -0.87; O -1.01 -1.42 0.80; In 1.09 -1.89 0.71; In -1.57 0.61 1.82; O -0.03 1.97 1.59; In -0.70 2.25 -1.16; In -2.12 -1.13 -1.15; O 1.35 -0.61 2.33; In 1.14 -0.64 -2.55; O 1.40 -2.27 -1.25; In 1.96 1.37 2.07; O -1.96 0.87 -2.40; O -3.26 -0.02 0.48; O -2.24 2.46 0.21; O -0.83 -1.84 -2.69; O 3.02 0.04 -1.69", "imaginary_wavenumber_cm⁻¹": 502, "over_the_lowest_site_eV": {"r²SCAN": 1.48, "HSE06": 1.41, "DD-PBE0": 1.42, "HISS": 1.34, "HSE06, relaxed": 1.42}, "prefactor_from_r²SCAN's_lowest_site_THz": {"100 °C": 55.0, "200 °C": 59.0, "300 °C": 64.0, "400 °C": 68.0}, "share_of_the_network's_resistance_in_r²SCAN": {"100 °C": "0%", "400 °C": "0%"}, "sets_the_barrier_in": ["HSE06", "DD-PBE0", "HSE06, relaxed"]}], "long-range_barrier_eV": {"r²SCAN": 1.41, "HSE06": 1.41, "DD-PBE0": 1.42, "HISS": 1.49, "HSE06, relaxed": 1.42}, "its_range_across_methods": {"eV": 0.08, "percent_of_their_mean": 6}, "that_barrier_plus_the_lowest_site's_formation_energy_eV": {"r²SCAN": 0.1, "HSE06": 0.21, "DD-PBE0": 0.5, "HISS": 0.56, "HSE06, relaxed": 0.25}, "level_(+1/−1)_between_the_lowest_forms,_with_H⁻_alone_at_−1,_from_the_conduction_edge_eV": {"r²SCAN": 1.11, "HSE06": 0.99, "DD-PBE0": 0.71, "HISS": 0.63, "HSE06, relaxed": 0.96}, "that_level_with_the_lower_of_H⁻_and_a_hydroxyl_beside_two_trapped_electrons_eV": {"r²SCAN": 0.68, "HSE06": 0.52, "DD-PBE0": 0.24, "HISS": 0.23, "HSE06, relaxed": 0.5}, "methods_agree_on_that_one's_sign": true, "diffusivity": {"100 °C": {"log10_of_D_in_cm²/s": {"r²SCAN": -19.5, "HSE06": -18.8, "DD-PBE0": -18.8, "HISS": -19.4, "HSE06, relaxed": -18.6}, "range_in_decades": 0.9, "log10_of_D_at_the_edge": "the same", "proton's_over_deuteron's_in_r²SCAN": 2.1}, "200 °C": {"log10_of_D_in_cm²/s": {"r²SCAN": -15.7, "HSE06": -14.9, "DD-PBE0": -15.0, "HISS": -15.4, "HSE06, relaxed": -14.8}, "range_in_decades": 1.0, "log10_of_D_at_the_edge": "the same", "proton's_over_deuteron's_in_r²SCAN": 1.7}, "300 °C": {"log10_of_D_in_cm²/s": {"r²SCAN": -13.3, "HSE06": -12.5, "DD-PBE0": -12.5, "HISS": -12.8, "HSE06, relaxed": -12.3}, "range_in_decades": 1.0, "log10_of_D_at_the_edge": "the same", "proton's_over_deuteron's_in_r²SCAN": 1.6}, "400 °C": {"log10_of_D_in_cm²/s": {"r²SCAN": -11.6, "HSE06": -10.8, "DD-PBE0": -10.8, "HISS": -10.9, "HSE06, relaxed": -10.7}, "range_in_decades": 0.9, "log10_of_D_at_the_edge": "the same", "proton's_over_deuteron's_in_r²SCAN": 1.5}}, "Arrhenius_fit_of_D": {"activation_energy_eV": {"r²SCAN": 1.31, "HSE06": 1.33, "DD-PBE0": 1.32, "HISS": 1.41, "HSE06, relaxed": 1.32}, "log10_of_D0_in_cm²/s": {"r²SCAN": -1.8, "HSE06": -0.8, "DD-PBE0": -0.9, "HISS": -0.4, "HSE06, relaxed": -0.7}}, "notes": ["The defect was undone at 87 minima of charge +1, and the film gained under 0.05 eV at each.", "At 2 of these sites and saddles the modes failed, or didn't suit a minimum or a saddle, so the others' stand in.", "At 2 of the converged sites and tops the run in relaxed HSE06 failed or moved away, so the HSE06 single point stands in, plus the others' mean change on relaxing."], "run_times": ["rough r²SCAN relaxations of a search, in our DFT code, 93 runs (155 atoms): 37 to 466 s each on 4 vCPUs (AMD EPYC, Intel Xeon).", "rough r²SCAN searches for saddles, from guesses or nudged elastic bands, with their descents, in our DFT code, 421 runs (156 atoms): 73 to 3,682 s each on 4 vCPUs (AMD EPYC, Intel Xeon).", "rough r²SCAN nudged elastic bands with twice the images, and their saddles and descents, in our DFT code, 2 runs (156 atoms): 1,265 to 3,687 s each on 8 vCPUs (Intel Xeon).", "r²SCAN relaxation and single point, in our DFT code, 5 runs (156 atoms): 199 to 736 s each on 8 vCPUs (AMD EPYC, Intel Xeon).", "single points in HSE06, DD-PBE0, HISS, with the search for lower states, in our DFT code, 23 runs (156 atoms): 41 to 78 s each on one H100.", "HSE06 relaxation and single point, in our DFT code, 5 runs (156 atoms): 21 to 27 s each on one H100.", "the whole cell's rough r²SCAN force constants, by finite differences, in our DFT code, 23 runs (156 atoms): 108 to 157 s each on one H100.", "r²SCAN saddle search and single point, in our DFT code, 18 runs (156 atoms): 234 to 996 s each on 8 vCPUs (AMD EPYC, Intel Xeon).", "HSE06 saddle search and single point, in our DFT code, 18 runs (156 atoms): 29 to 71 s each on one H100.", "the molecule H₂ in each method, in our DFT code (2 atoms): 312 s on 8 vCPUs (Intel Xeon)."]}